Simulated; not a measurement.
{"material": "Two layers of CdI₂-type CaCl₂, antiparallel", "series": ["One layer on CdI₂-type CaCl₂, antiparallel, on a common lattice: the upper layer changes", "CdI₂-type CaCl₂ on one layer, antiparallel, on a common lattice: the lower layer changes", "Bilayers of one compound, octahedral (T), in which one layer is the mirror image of the other: the compound changes"], "method": "Plane-wave PAW DFT in VASP, with static nuclei and a dipole correction, for a free-standing stack. It's relaxed in r²SCAN+rVV10 at 380 eV and 9×9 k-points, and again in each of rev-vdW-DF2, optB86b-vdW and LDA, on that method's own lattice. The lattice is the lone layer's. HSE06-D3(BJ) gives single points on the r²SCAN+rVV10 structures, at 350 eV and 6×6 k-points. Levels are generalised Kohn–Sham ones, on the mesh and the lines of symmetry, or for HSE06 on its mesh and at the main method's edges and valleys. Spin–orbit coupling is left out unless it's named, and starts with spin were tried in r²SCAN+rVV10. Each layer's type of structure is assumed, and it may never have been made in that form. The whole upper layer is shifted along the cell's long diagonal, and at each shift only its mean place in the plane is held. Each stacking keeps its symmetry, which in the hollows is threefold. Barriers and stresses are read from a Fourier series through those energies and slopes. Real bilayers switch by moving their walls, so the barrier gives no coercive field. The FFT grids are set by hand, so that compared runs share them, and VASP warns wherever one is under its accurate size.", "definitions": "In the eclipsed stacking the facing anions lie over each other, and the hollow ones are a third and two thirds of the cell's long diagonal from it. A stacking's letters are its planes' sites from the bottom, with capitals for the anions and a space between layers. Two layers are parallel if the sites run the same way from the first plane of each to its second. The binding energy is against the layers alone on the same lattice, per area of one interface, and a spacing is between the facing planes of atoms. The potential's step is the electrostatic potential in the vacuum above less that below, and so is positive where the dipole points up. An electron's vacuum level is that much higher below than above. The polarisation is the dipole per area, which is ε₀ times the step. The moved electrons are those that cross the middle of a gap as the layers are put together.", "known_errors": ["Against measurements, r²SCAN+rVV10's mean absolute error, as a share of their mean, is 16% for the steps of BN's and four dichalcogenides' parallel stacks of 2 to 6 layers (chiefly Wang et al., arXiv:2108.07659, and Cao et al., arXiv:2407.20303; 14 values, mostly too low; 18% in changes between like cases, with 13 of 16 the right way; mark met); 2.8% for a BN bilayer's steps up to 1.7 GPa (arXiv:2609.30491; 5 values, mostly too high; 13% in changes between like cases, with 10 of 10 the right way; mark met); 6% for the splittings at K between the layers of WSe₂ (2 values; 36% in changes between like cases, with 1 of 1 the right way; mark met); 7% for bilayers' shear modes (10 values, mostly too low; 29% in changes between like cases, with 4 of 4 the right way; mark met); 6% for their breathing modes (7 values, mostly too low; 48% in changes between like cases, with 5 of 5 the right way; mark met); 51% for a shear wall's width in WS₂ (Weston et al., arXiv:1911.12664, who don't define it; 1 value, too high; mark missed); 0.3% for hexagonal layers' lattice constants, against their bulk crystals' (11 values, mostly too high; 2.2% in changes between like cases, with 53 of 53 the right way; mark met); 1.6% for the distances between layers' middles, against their bulk crystals' (13 values, mostly too high; 3.4% in changes between like cases, with 67 of 67 the right way; mark met). The marks are our own, and were set beforehand.", "Barriers and binding energies weren't checked against measurements. In an early sample of these bilayers, the bridge's energy differs from the RPA's by 6% (40 cases, and 30% at worst) in r²SCAN+rVV10, and by 77% (40 cases, mostly above, and 124% at worst) in HSE06-D3(BJ). Neither the RPA nor HSE06-D3(BJ) has its own spacings, on which that energy depends steeply.", "The LDA has no long-range dispersion. Its binding energies in an early sample of bilayers differ from r²SCAN+rVV10's by 34% (144 cases, mostly below, and 50% at worst).", "In an early sample, Quantum ESPRESSO differs from VASP by 7% (47 cases, mostly below, and at worst −9.9 against +1.9 mV) in the step, and 11% (56 cases, mostly below, and 18% at worst) in the bridge's energy. Each such percentage is the sum of the differences' sizes over the sum of the values'. A later case can differ by more than the sample's worst.", "A Janus layer's own step differs between the codes through Quantum ESPRESSO's potentials, which were made for PBE. In one MoSSe layer its step is 11% under VASP's with PseudoDojo's and 5% over with SG15's, while harder potentials move VASP's by under 2%.", "Band edges and gaps weren't checked against measurements. These methods' gaps, HSE06's included, are usually under a free layer's quasiparticle gap."], "layers_from_the_bottom": [{"layer": "CdI₂-type CaCl₂", "structure": "octahedral (T)", "r²SCAN+rVV10": {"own_lattice_constant_A": 4.075, "strain_percent": 0.0, "size_of_its_own_step_V": 0.0}}], "symmetry": "The two hollow stackings are each other's mirror images, with the same energy and opposite dipoles. So only the first is listed, and the bridge and the eclipsed stacking have no vertical dipole.", "lattice_constant_A": {"r²SCAN+rVV10": 4.075, "rev-vdW-DF2": 4.076, "optB86b-vdW": 4.066, "LDA": 3.986}, "binding_energy_in_the_lower_hollow_meV_per_A2": {"r²SCAN+rVV10": 9.57, "LDA": 6.91}, "stackings": {"first hollow": {"sites": "AbC AcB", "spacing_A": {"r²SCAN+rVV10": 2.93, "rev-vdW-DF2": 2.936, "optB86b-vdW": 2.922, "LDA": 2.767}, "potential's_step_mV": {"r²SCAN+rVV10": -70.4, "rev-vdW-DF2": -68.2, "optB86b-vdW": -68.6, "LDA": -88.5, "HSE06-D3(BJ)": -67.4}, "upward_force_left_on_the_upper_layer_eV_per_A_per_cell": {"HSE06-D3(BJ)": -0.04}, "electrons_moved_up_1e12_per_cm2": {"r²SCAN+rVV10": [1.14]}, "rise_of_the_mean_potential_at_the_atoms_between_the_layers_mV": {"r²SCAN+rVV10": -67.3, "rev-vdW-DF2": -64.5, "rev-vdW-DF2 with spin–orbit coupling": -64.5, "optB86b-vdW": -64.8, "LDA": -83.9, "HSE06": -64.3}, "shear_mode_of_rigid_layers_per_cm": {"r²SCAN+rVV10": 22.9, "rev-vdW-DF2": 21.8, "optB86b-vdW": 22.6, "LDA": 24.1}, "breathing_mode_of_rigid_layers_per_cm": {"r²SCAN+rVV10": 39.5, "rev-vdW-DF2": 38.2, "optB86b-vdW": 39.5, "LDA": 42.4}, "gap_eV": {"r²SCAN+rVV10": 6.098, "rev-vdW-DF2": 5.447, "rev-vdW-DF2 with spin–orbit coupling": 5.437, "optB86b-vdW": 5.489, "LDA": 5.203, "HSE06": 7.103}, "valence_and_conduction_edges_against_the_vacuum_above_eV": {"r²SCAN+rVV10": [-8.449, -2.352], "rev-vdW-DF2": [-8.199, -2.753], "rev-vdW-DF2 with spin–orbit coupling": [-8.19, -2.753], "optB86b-vdW": [-8.177, -2.688], "LDA": [-8.176, -2.973], "HSE06": [-9.022, -1.919]}, "their_places": {"r²SCAN+rVV10": ["0.19 of the way from Γ to K, with 43% and 57% on the layers from the bottom", "M, with 75% and 25% on the layers from the bottom"], "rev-vdW-DF2 with spin–orbit coupling": ["0.19 of the way from Γ to K, with 42% and 58% on the layers from the bottom", "M, with 76% and 24% on the layers from the bottom"], "HSE06": ["0.19 of the way from Γ to K, with 43% and 57% on the layers from the bottom", "M, with 72% and 28% on the layers from the bottom"]}}, "bridge": {"sites": "midway between the hollows", "energy_over_the_first_hollow_meV_per_cell": {"r²SCAN+rVV10": 16.9, "LDA": 16.59, "HSE06-D3(BJ)": 22.33}, "spacing_A": {"r²SCAN+rVV10": 3.094, "LDA": 2.932}, "upward_force_left_on_the_upper_layer_eV_per_A_per_cell": {"HSE06-D3(BJ)": -0.04}}, "eclipsed": {"sites": "AbC CbA", "energy_over_the_first_hollow_meV_per_cell": {"r²SCAN+rVV10": 65.48, "rev-vdW-DF2": 61.65, "optB86b-vdW": 70.35, "LDA": 55.43, "HSE06-D3(BJ)": 91.03}, "spacing_A": {"r²SCAN+rVV10": 3.717, "rev-vdW-DF2": 3.678, "optB86b-vdW": 3.652, "LDA": 3.538}, "upward_force_left_on_the_upper_layer_eV_per_A_per_cell": {"HSE06-D3(BJ)": -0.037}}}, "sliding_between_the_hollows": {"change_in_the_step_from_the_first_to_the_second_mV": {"r²SCAN+rVV10": 140.8, "rev-vdW-DF2": 136.4, "optB86b-vdW": 137.3, "LDA": 177.0, "HSE06-D3(BJ)": 134.9}, "half_the_change_in_polarisation_pC_per_m": {"r²SCAN+rVV10": 0.623, "rev-vdW-DF2": 0.604, "optB86b-vdW": 0.608, "LDA": 0.783, "HSE06-D3(BJ)": 0.597}, "methods_agree_on_that_change's_sign": "yes", "barrier_from_the_lower_hollow_meV_per_cell": {"r²SCAN+rVV10": 16.9, "LDA": 16.59}, "barrier_from_the_lower_hollow_meV_per_A2": {"r²SCAN+rVV10": 1.176, "LDA": 1.206}, "largest_shear_stress_out_of_the_lower_hollow_MPa": {"r²SCAN+rVV10": 258.0, "rev-vdW-DF2": 235.0, "optB86b-vdW": 257.0, "LDA": 275.0}}, "lone_wall_between_opposite_domains": {"model": "These are worked out from each method's sliding curve and the layer's stiffness, by the continuum Frenkel–Kontorova model of two flat sheets that share the strain, and not from a cell with a wall in it. A shear wall runs along the slip, and a tensile one across it. The width is the slip over its steepest gradient.", "layer's_C11_and_C12_N_per_m": {"r²SCAN+rVV10": [27.6, 5.2], "rev-vdW-DF2": [26.3, 4.8], "optB86b-vdW": [26.5, 4.9], "LDA": [26.7, 4.8]}, "shear_wall's_energy_eV_per_nm": {"r²SCAN+rVV10": 0.459, "rev-vdW-DF2": 0.429, "optB86b-vdW": 0.447, "LDA": 0.453}, "shear_wall's_width_nm": {"r²SCAN+rVV10": 2.87, "rev-vdW-DF2": 2.93, "optB86b-vdW": 2.8, "LDA": 2.73}, "tensile_wall's_energy_eV_per_nm": {"r²SCAN+rVV10": 0.72, "rev-vdW-DF2": 0.67, "optB86b-vdW": 0.7, "LDA": 0.708}, "tensile_wall's_width_nm": {"r²SCAN+rVV10": 4.51, "rev-vdW-DF2": 4.59, "optB86b-vdW": 4.39, "LDA": 4.27}}, "r²SCAN+rVV10_along_the_long_diagonal": {"shift_from_the_eclipsed_stacking_A": [0.0, 1.176, 2.353, 2.941, 3.529], "energy_meV_per_cell": [65.48, 45.56, 0.0, 10.08, 16.9], "spacing_A": [3.717, 3.427, 2.93, 3.025, 3.094], "potential's_step_mV": [0.0, -9.7, -70.4, -42.6, 0.0]}, "r²SCAN+rVV10_structure_in_the_first_hollow": {"cell_A": [[3.5289, -2.0374, 0.0], [3.5289, 2.0374, 0.0], [0.0, 0.0, 23.0]], "fractional_positions": {"Cl": "0.0000 0.0000 0.3137; 0.6667 0.6667 0.4363; 0.0000 0.0000 0.5637; 0.3333 0.3333 0.6863", "Ca": "0.3333 0.3333 0.3751; 0.6667 0.6667 0.6249"}}, "run_times": ["r²SCAN+rVV10 relaxation in VASP, 7 runs (3 to 6 atoms): 56 to 373 s each on 8 vCPUs (AMD EPYC, Intel Xeon).", "r²SCAN+rVV10 relaxation in VASP, 4 runs (6 atoms): 263 to 408 s each on 16 vCPUs (AMD EPYC).", "r²SCAN+rVV10 single point and bands in VASP (6 atoms): 173 s on 16 vCPUs (AMD EPYC).", "r²SCAN+rVV10 single points in VASP (6 atoms): 412 s on 8 vCPUs (Intel Xeon).", "rev-vdW-DF2 relaxation in VASP, 9 runs (3 to 6 atoms): 34 to 239 s each on 8 vCPUs (AMD EPYC, Intel Xeon).", "rev-vdW-DF2 single point and bands in VASP (6 atoms): 183 s on 8 vCPUs (AMD EPYC).", "rev-vdW-DF2 single point and bands with spin–orbit coupling in VASP (6 atoms): 499 s on 16 vCPUs (AMD EPYC).", "rev-vdW-DF2 single points in VASP (6 atoms): 221 s on 8 vCPUs (AMD EPYC).", "optB86b-vdW relaxation in VASP, 9 runs (3 to 6 atoms): 31 to 241 s each on 8 vCPUs (AMD EPYC, Intel Xeon).", "optB86b-vdW single point and bands in VASP (6 atoms): 149 s on 8 vCPUs (AMD EPYC).", "optB86b-vdW single points in VASP (6 atoms): 336 s on 8 vCPUs (AMD EPYC).", "LDA relaxation in VASP, 9 runs (3 to 6 atoms): 28 to 168 s each on 8 vCPUs (AMD EPYC, Intel Xeon).", "LDA single point and bands in VASP (6 atoms): 74 s on 8 vCPUs (AMD EPYC).", "LDA single points in VASP (6 atoms): 122 s on 8 vCPUs (Intel Xeon).", "HSE06-D3(BJ) single point in VASP, 3 runs (6 atoms): 231 to 374 s each on 32 vCPUs (AMD EPYC).", "r²SCAN+rVV10 single points with spin in VASP (6 atoms): 552 s on 8 vCPUs (AMD EPYC).", "r²SCAN+rVV10 single points of the layers, together and alone, in VASP (6 atoms): 176 s on 8 vCPUs (AMD EPYC)."]}